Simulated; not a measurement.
{"molecule": "AlH2Me", "what": "The cross section and rate for the ionisation of dihydrido(methyl)aluminium by electrons, with its polarisability, in the gas", "formula": "CH5Al", "ligands": {"Me": "methyl"}, "about": "Each species is calculated as one molecule in vacuum, in its lowest form found. Molecules are chosen to fill series, and some have never been made.", "series": ["The ions of MH2Me, in the gas", "The ions of AlMeX2, in the gas", "The ions of AlH2X, in the gas", "The ions of AlHₙMe, in the gas", "The ions of AlH₃₋ₙMeₙ, in the gas"], "method": {"structure": "The lowest form found of the neutral, a singlet, from starts that the learned potential OrbMol-v2 proposed. It was relaxed in ωB97X-D3(BJ), in PySCF.", "cross_section": "The binary-encounter-Bethe (BEB) model of Kim and Rudd (Phys. Rev. A 50, 3954), a formula with no fitted constant, on the binding and kinetic energies of Hartree–Fock orbitals from PySCF 2.15.1. Those are in def2-TZVP. The level with the largest share (98%) of the orbital that ωB97X-D3(BJ)'s ion lacks is moved to ωB97M-V's vertical ionisation energy, as is any that lies above that, and the others keep Hartree–Fock's energies, which are often too deep. The rates depend strongly on those levels, so they're rougher than the peak. It's the total over all the ions that a collision gives, but leaves out excitation followed by autoionisation. Orbitals of like energies are listed together. Atoms beyond Ne have that basis uncontracted, and SBKJC core potentials, after Huo and Kim (Chem. Phys. Lett. 319, 576). Ionisation from those cores is left out.", "on_G₀W₀'s_levels": "The same sum, on ωB97X-D3(BJ)'s orbitals in that basis, with their binding energies from PySCF's G₀W₀ (density-fitted, by analytic continuation), and with no level moved. Each estimates a band of the photoelectron spectrum, without spin–orbit coupling, though beyond about 20 eV a real band often breaks up into satellites. Levels that DFT puts deeper than 40 eV only keep DFT's energies, and are marked so. A level's make-up is Löwdin's, in the free atoms' orbitals.", "dipole_and_polarisability": "ωB97M-V without its VV10 term, in PySCF, with all electrons in x2c-TZVPPall and diffuse functions. The polarisability is the electronic part alone, from the dipole in small static fields."}, "checks_against_measurements": ["On 13 measured peak cross sections of main-group molecules (etchants, CO2 and halides of Si, Ga, Ge and Sn), BEB on Hartree–Fock's levels is off by a mean of 1.54 Å² (20.6%), and it misses the limits that were set beforehand (20% in values, 50% in their differences, and 85% of those with the right sign). Its mean signed error is -9.8%, and its largest is 3.71 Å². Its differences between related molecules are 38% off, and 10 of the 11 that are clearly not zero have the right sign. On those 13, BEB on G₀W₀'s levels is off by 22.7%, and misses the limits too. On 7 more (alcohols, oxides of nitrogen and C2H2), which are too few to judge, the two are off by 12.5% and 20.6%, or 16.1% and 19.5% with a rough value for SiMe4.", "The rates, and the cross sections away from the peak, aren't checked.", "On 240 measured photoelectron bands up to 20 eV, of 50 small closed-shell molecules with no metal (matched in order), G₀W₀ is off by a mean of 0.24 eV (1.6%) and at most 1.0 eV, which passes the limit of 3% that was set beforehand. On 58 measured first bands of closed shells, many with heavy atoms, G₀W₀ is off by a mean of 0.15 eV (1.3%) and at most 0.5 eV, which passes the limit of 3% that was set beforehand. Radicals' aren't checked.", "On 16 measured polarisabilities (of hydrides, halides, three metallocenes and OsO4), ωB97M-V is off by a mean of 0.31 Å³ (3.6%), which passes the limit of 6% that was set beforehand, as do its trends. It had no case like this one, so this counts as unchecked."], "vertical_ionisation_energy_eV": {"ωB97M-V": 10.54, "PBE0-D3(BJ)": 10.34, "r²SCAN-D4": 10.23, "B2GP-PLYP-D3(BJ)": 10.51, "CCSD(T)": 10.62}, "Hartree–Fock_orbitals_[binding_eV,kinetic_eV,electrons]": [[11.2, 23.0, 2, "moved to the ionisation energy"], [11.4, 13.3, 2], [14.8, 24.5, 4], [15.0, 11.4, 2], [25.1, 31.9, 2], [304.6, 435.9, 2]], "BEB_cross_section_Å²": {"12 eV": 0.285, "15 eV": 1.15, "20 eV": 3.13, "30 eV": 5.49, "50 eV": 7.0, "70 eV": 7.09, "100 eV": 6.63, "200 eV": 4.95, "500 eV": 2.77, "1000 eV": 1.65}, "its_peak": {"eV": 62, "Å²": 7.13}, "BEB_rate_coefficient_for_Maxwellian_electrons_m³_per_s": {"kT = 2 eV": {"value": 1.8e-16, "with_the_methods'_highest_and_lowest_ionisation_energies": [1.8e-16, 2e-16]}, "kT = 3 eV": {"value": 1.6e-15, "with_the_methods'_highest_and_lowest_ionisation_energies": [1.6e-15, 1.7e-15]}, "kT = 5 eV": {"value": 1.1e-14, "with_the_methods'_highest_and_lowest_ionisation_energies": [1.1e-14, 1.1e-14]}, "kT = 10 eV": {"value": 5.5e-14, "with_the_methods'_highest_and_lowest_ionisation_energies": [5.4e-14, 5.6e-14]}}, "on_G₀W₀'s_levels": {"G₀W₀_levels_[binding_eV,kinetic_eV,electrons,make-up]": [[10.8, 23.5, 2, "56% C 2p, 23% H 1s"], [11.2, 13.6, 2, "68% H 1s, 28% Al 3p"], [14.2, 25.0, 4, "58% C 2p, 37% H 1s"], [14.4, 11.0, 2, "41% H 1s, 38% Al 3s"], [22.2, 32.6, 2, "51% C 2s, 39% H 1s"], [278.7, 435.5, 2, "99% C 1s", "DFT's"]], "BEB_cross_section_Å²": {"12 eV": 0.276, "15 eV": 1.26, "20 eV": 3.32, "30 eV": 5.79, "50 eV": 7.33, "70 eV": 7.4, "100 eV": 6.9, "200 eV": 5.14, "500 eV": 2.87, "1000 eV": 1.7}, "its_peak": {"eV": 61, "Å²": 7.44}, "BEB_rate_coefficient_for_Maxwellian_electrons_m³_per_s": {"kT = 2 eV": 1.8e-16, "kT = 3 eV": 1.7e-15, "kT = 5 eV": 1.1e-14, "kT = 10 eV": 5.8e-14}, "agreement": "Its first level, at 10.79 eV, is 2% above ωB97M-V's vertical ionisation energy. Its peak is 4% above that on Hartree–Fock's levels, and its rate at kT = 3 eV is 4% above theirs."}, "in_ωB97M-V": {"dipole_moment_D": 0.72, "mean_polarisability_Å³": 6.48}, "atoms_in_ωB97X-D3(BJ)_Å": "Al 0.000 0.000 0.000; H -0.828 -0.393 -1.296; H -0.743 0.029 1.402; C 1.888 0.470 -0.143; H 2.401 -0.113 -0.913; H 1.983 1.524 -0.437; H 2.427 0.352 0.800", "run_times": ["ωB97X-D3(BJ) relaxations of a neutral species, with its vibrations, and its single points in four functionals and with spin–orbit coupling, and its ions at that structure, its Hartree–Fock orbitals and its dipole in small fields, in PySCF (7 atoms): 97 s on 4 vCPUs (Intel Xeon).", "ωB97X-D3(BJ) single points of a neutral and its cation, with the neutral's Hartree–Fock orbitals and G0W0 levels, in PySCF (7 atoms): 17 s on 4 vCPUs (Intel Xeon)."]}